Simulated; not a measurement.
{"formula": "Sr2Pt4BiAs3", "space_group": "P-4m2", "property": "Bader charges", "method": {"name": "r²SCAN, with Bader's analysis of the density", "program": "our DFT code", "known_error": "In our tests on over 100 crystals, our DFT code's and VASP's mean charges of an element differed by 0.01 e in the median, and by about 0.3 e at most, in perchlorates, where our DFT code's match a calculation with all the electrons."}, "notes": ["Sites are numbered by element in the order of the structure's list, and are given only where an element's atoms differ by 0.05 e or more.", "A Bader charge is not an oxidation state: in a salt it's usually smaller, and in an alloy it also counts how the atoms share the space.", "Our own script averages the atoms' charges, and gives any maximum of the density on a bond between two like atoms of a non-metal or metalloid to those atoms.", "Electrons between the atoms, as in an electride, count as an atom's unless the density has a maximum there.", "The values leave out spin–orbit coupling."], "structure": {"cell": {"a": 4.525, "c": 10.43}, "sites": [["Sr", "2g", 0, 0.5, 0.2356], ["Pt", "1a", 0, 0, 0], ["Pt", "1b", 0.5, 0.5, 0], ["Pt", "2g", 0, 0.5, 0.6467], ["Bi", "1c", 0.5, 0.5, 0.5], ["As", "1d", 0, 0, 0.5], ["As", "2g", 0, 0.5, 0.88]], "relaxed_in": "r²SCAN", "starting_structure": "a calculated one from the Alexandria database"}, "values": {"mean_charges_e": {"Sr": 1.45, "Pt": -0.77, "Bi": 0.44, "As": -0.08}, "charges_of_unlike_sites_e": {"Pt1": -0.61, "Pt2": -0.62, "Pt3": -0.93, "As1": -0.21, "As2": -0.02}, "mean_basin_volumes_Å3": {"Sr": 18.3, "Pt": 23.9, "Bi": 23.2, "As": 19.4}}, "ground_state": {"method": "r²SCAN", "program": "our DFT code", "energy_above_hull_meV_per_atom": 130, "magnetic_order": "none"}, "run_times": {"this_property": ["Our DFT code, r²SCAN single point with Bader charges (10 atoms, 432 k-points): 49 s on 4 vCPUs (AMD EPYC)."]}}